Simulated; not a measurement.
{"formula": "SrPdCuAl", "space_group": "R3m", "property": "surface energy and work function", "of": {"face": "(1 0 -1 4)", "terminations": ["Cu, with SrAl at 0.64 Å beneath it as cut", "Pd, with SrAl at 0.66 Å beneath it as cut"]}, "method": {"name": "r²SCAN on a slab", "program": "dft", "known_error": "In our r²SCAN tests, work functions were 0.2 eV too low on average and up to 0.7 (37 faces of 16 crystals), and five elements' mean surface energies within 21% of measurement; compounds' are untested."}, "notes": ["The surface stress is rough: in our test on one face of a metal, it went from 0.8 to 1.9 N/m with the mesh and the thickness.", "The slab's two sides differ, so its energy and stress are their means, and any pair of numbers is in the order of the terminations.", "The slab is bare and stoichiometric. A learned potential (PET-OMat) chose its cut and starting positions, from which r²SCAN relaxed it, with its middle held. A reconstruction may have been missed, and no other thickness was tried."], "structure": {"cell": {"a": 4.34, "c": 16.083}, "sites": [["Sr", "3a", 0, 0, 0], ["Pd", "3a", 0, 0, 0.1923], ["Cu", "3a", 0, 0, 0.8103], ["Al", "3a", 0, 0, 0.5045]], "relaxed_in": "r²SCAN", "starting_structure": "a calculated one from the Alexandria database", "slab": {"atoms": 24, "thickness_A": 16.5, "surface_cell": {"a": 4.34, "b": 7.34, "gamma": 90.0}}}, "values": {"mean_surface_energy_J_per_m2": 0.92, "work_function_eV": [3.33, 3.32], "mean_tensile_surface_stress_averaged_over_directions_N_per_m": 0.6, "outer_atoms_move_out_from_slab_middle_A": [{"Cu": -0.3}, {"Pd": -0.35}]}, "ground_state": {"method": "r²SCAN", "program": "dft", "energy_above_hull_meV_per_atom": 9, "magnetic_order": "none"}, "notes_on_the_results": {"notes": ["The cut breaks 12.6 Sr–Al (3.62 to 3.72 Å), 6.3 Pd–Cu (2.63 Å), 6.3 Sr–Cu (3.05 to 3.41 Å), 6.3 Sr–Pd (3.09 to 3.38 Å), 3.1 Cu–Al (2.54 Å) and 3.1 Pd–Al (2.53 Å) bonds per nm², for the two new faces together.", "Another cut of this face gives 1.01 J/m², as the mean of its two sides."]}, "run_times": {"this_property": ["The learned potential PET-OMat, first guess at the structure, which DFT may not use (4 atoms): 9 s on 4 vCPUs (AMD EPYC).", "The learned potential PET-OMat, screening and relaxations of candidate slabs, 3 runs (at most 112 atoms): from 24 s (1 face) to 2.7 min (14 faces) on 16 vCPUs, summing to 3.6 min.", "r²SCAN relaxation in a fixed cell, 5 runs (cell with vacuum, 4 steps): from 11 s (12 atoms, 81 k-points) to 61 s (48 atoms, 25 k-points) on 16 vCPUs, summing to 3.4 min.", "r²SCAN single point, 4 runs: from 21 s (4 atoms, 13×13×13 k-mesh) to 2.0 min (4 atoms, 3,042 k-points) on 4 vCPUs (Intel Xeon), summing to 5.0 min.", "r²SCAN single point, 6 runs: from 39 s (24 atoms, 104 k-points, cell with vacuum) to 3.3 min (48 atoms, 56 k-points, cell with vacuum) on 16 vCPUs, summing to 7.8 min.", "Together these used 4.3 vCPU-hours.", "These runs were for 5 cuts of its faces together."]}}